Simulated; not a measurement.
{"step": "Hf(CH3)2Cp2* → Hf(CH3)Cp2* + CH3*", "abbreviations": {"Cp": "cyclopentadienyl, C5H5"}, "face": "HfSi(210)", "about": "Part of a network of reactions for the thermal atomic layer deposition of HfSi on itself. The slab was cut from the crystal at rev-vdW-DF2's lattice (a = 6.878, b = 3.778, c = 5.234 Å), and is 6.0 Å thick, with its lowest 42% of atoms held and Si outermost. In rev-vdW-DF2 it had the lowest surface energy of 39 endings of 9 low-index faces that aren't polar, each in its smallest cell, at chemical potentials midway between those of the film's equilibria with its two neighbouring solids. In rev-vdW-DF2's tests of this slab with Cl, CO and an adatom, a finer k-mesh than the energies' moved an energy of adsorption by up to 0.004 eV (0.2%), a wider cell (where the site was the same) by 0.009 eV (0.5%), and more held layers by 0.07 eV (4.1%), where the percentages are of those energies' mean size.", "method": "Plane-wave PAW DFT in our DFT code. rev-vdW-DF2 made the structures and vibrations, from starts that learned potentials proposed, and r²SCAN+rVV10, optB88-vdW and RPBE are single points on those structures. optB88-vdW is close kin to rev-vdW-DF2, so their agreement shows little, and RPBE has no dispersion, so it binds large fragments too weakly. A star marks what is adsorbed. Each fragment is alone in its cell on a clean face, where a film that grows is crowded and rough. Energies are electronic, with no zero-point energy unless they say so. The slab is Hf48Si48, with its lowest 40 atoms held, in a cell of 2.14 nm² by 25 Å, with a dipole correction. Its k-mesh is 2×2 shifted for structures and 2×2 shifted for energies, which are extrapolated from a Gaussian smearing of 0.2 eV. Each energy had a search for lower electronic states. rev-vdW-DF2's also tested for a magnet, and the other methods have spin only where it found one. Wavenumbers are with the slab held still, so by the reduced mass the stretch of a bond to one of its atoms is too low, by up to about half where that atom is much the lighter. Reactants and products are each at their lowest found, and apart, from runs that aren't among those timed here. For a metal complex that any cycle doses, a whole silane, H2, O2, O3 and N2O, that is only among the forms in which it lands from the gas. Free molecules and solids were relaxed in rev-vdW-DF2 too, in cells and meshes of their own, and each method has one cutoff for them and the slab. Atoms count as bonded within 1.22 times the sum of their covalent radii plus 0.1 Å, and hollows of different stacking aren't told apart.", "search": "The learned potential PET-MAD began 18 scans and 40 guesses with the bonds half made, and refined the lowest, which it also tried at 24 other places. Another learned potential climbed from 32 copies of the lowest tops. DFT tried 3 of the lowest paths, and a lower one may exist. Moves between sites and conformers are taken to be faster than the step. One calculator jumped between all these structures, which is the likely cause of any warning on its trajectory's energy.", "known_errors": ["Against 15 barriers of small molecules on Ru, Rh, Ir and NiAl, derived from measurements (three are those of functionals that match molecular beams, one of them RPBE), the mean absolute error was 0.41 eV (46% of the mean size) in rev-vdW-DF2, 0.50 (55%) in r²SCAN+rVV10, 0.35 (39%) in optB88-vdW and 0.16 (18%) in RPBE. On average rev-vdW-DF2 put the 7 from the gas 0.56 eV (77%) too low, the 5 splittings on the surface 0.29 eV (31%) too low and the 3 recombinations 0.28 eV (22%) too high. In rev-vdW-DF2, 29 differences between them of over 0.2 eV (0.87 on average) were 58% off, and 86% had the right sign. So rev-vdW-DF2 missed our pass mark (0.2 eV and 25%, with differences under 50% off and 85% right in sign). RPBE met it. Trends between faces are barely tested. No measured case had a halogen, a precursor or a large ligand, or was on Mo or a silicide.", "In all 26 whole reactions that were checked against tabulated enthalpies (of metal halides, carbonyls and RuO₄), all four methods put the way from the gaseous precursor to the film too far uphill, by a mean 1.6 to 1.9 eV a molecule (47% to 57% of the mean size). Their spread doesn't show this error, and how it's shared among the steps is unknown.", "A random 162 steps were searched again on PET-MAD alone, about three times as hard and from another seed. In rev-vdW-DF2 its top was over 0.1 eV lower (about 14% of a typical barrier) in 24, and that much higher in 11. Only 10 of the lower ones were converged saddles that lead to the products, and those were at most 0.5 eV lower.", "As a test of the program alone, VASP made r²SCAN+rVV10 single points on the same structures for 1099 steps of smaller fragments without spin. Its barriers differed from our DFT code's by a mean 0.004 eV (0.6% of their mean size), and by at most 0.03."], "outcome": "The top is a saddle that was converged on DFT's forces, with a negative curvature along its mode. DFT relaxations from its two sides gave the structures before and after it. Those could stop at 0.05 eV/Å, so either may be a shelf and no true minimum.", "reaction_energy_eV": {"rev-vdW-DF2": -0.34, "r²SCAN+rVV10": -0.27, "optB88-vdW": -0.12, "RPBE": 0.73, "range": "1.07 eV, 293% of their mean size (0.22 eV without RPBE)", "signs": "differ, but only by RPBE's"}, "in_rev-vdW-DF2": {"apart": {"Hf(CH3)2Cp2*": "C to 1 Hf (×2)", "Hf(CH3)Cp2*": "Hf to 4 Hf and 2 Si; C to 1 Hf (×3); H to 1 Hf (×2)", "CH3*": "C to 2 Hf and 1 Si; H to 1 Hf (×2)"}, "along_the_path": {"before": {"eV_against_the_top_on_the_structures_mesh": -0.67, "parting_Hf1–C6_Å": 2.28, "bonded": "C to 1 Hf (×2)"}, "top": {"eV_against_the_top_on_the_structures_mesh": 0.0, "parting_Hf1–C6_Å": 3.19, "bonded": "Hf to 1 Hf and 1 Si; C to 1 Hf (×2); H to 1 Hf (×2)"}, "after": {"eV_against_the_top_on_the_structures_mesh": -0.08, "parting_Hf1–C6_Å": 3.9, "bonded": "Hf to 1 Hf and 1 Si; C to 1 Hf (×2); H to 1 Hf"}}, "at_the_top": {"bonds_to_the_slab_Å": {"Hf1–Si(s)": [3.21], "Hf1–Hf(s)": [3.65], "C2–Hf(s)": [2.45], "H3–Hf(s)": [2.19], "H4–Hf(s)": [2.28], "C6–Hf(s)": [2.28]}, "own_bonds_Å": {"Hf1–C2": 2.33, "Hf1–C10": 2.57, "Hf1–C12": 2.57, "C10–C12": 1.42, "Hf1–C14": 2.54, "C12–C14": 1.42, "Hf1–C16": 2.51, "C14–C16": 1.42, "Hf1–C18": 2.54, "C10–C18": 1.41, "C16–C18": 1.42, "Hf1–C20": 2.51, "Hf1–C22": 2.54, "C20–C22": 1.41, "Hf1–C24": 2.53, "C22–C24": 1.42, "Hf1–C26": 2.54, "C24–C26": 1.42, "Hf1–C28": 2.52, "C20–C28": 1.43, "C26–C28": 1.41}, "bader_charge_e": -0.25, "bader_charges_e": {"Hf1": 1.94, "C6": -0.54, "C10": -0.11, "C12": -0.16, "C14": -0.15, "C16": -0.16, "C18": -0.14, "C20": -0.15, "C22": -0.11, "C24": -0.22, "C26": -0.14, "C28": -0.15}, "work_function_eV": {"clean": 4.4, "with_it": 3.63}, "d_band_centre_of_the_bonded_atoms_when_clean_eV": 1.36, "largest_move_of_a_slab_atom_Å": 0.29, "wavenumbers_cm-1": "104i 38 51 55 76 90 100 107 116 160 166 230 240 246 247 272 283 294 304 314 328 391 431 472 486 554 588 592 598 601 647 781 802 809 818 822 826 830 834 838 858 890 909 917 933 984 995 1000 1008 1035 1044 1053 1062 1082 1123 1130 1134 1229 1238 1357 1364 1364 1373 1377 1380 1419 1425 1425 1430 1437 1487 2670 2758 2853 2924 2961 2980 3083 3092 3132 3136 3141 3144 3150 3153 3159 3162", "structure_Å": "Hf1 0.00 0.00 2.60; C2 -1.62 1.63 2.21; H3 -1.32 2.58 1.70; H4 -2.59 1.26 1.79; H5 -1.92 2.02 3.19; C6 2.13 -2.32 2.12; H7 3.25 -2.30 2.10; H8 1.85 -1.97 3.11; H9 1.81 -3.38 2.06; C10 -2.21 -0.60 3.76; H11 -3.04 0.10 3.79; C12 -2.00 -1.60 2.77; H13 -2.66 -1.80 1.92; C14 -0.85 -2.34 3.13; H15 -0.44 -3.17 2.57; C16 -0.34 -1.79 4.33; H17 0.52 -2.17 4.88; C18 -1.19 -0.72 4.72; H19 -1.08 -0.13 5.63; C20 0.77 1.57 4.40; H21 0.10 1.82 5.22; C22 0.90 2.30 3.19; H23 0.36 3.20 2.91; C24 1.89 1.67 2.40; H25 2.33 2.07 1.48; C26 2.41 0.57 3.14; H27 3.21 -0.09 2.81; C28 1.71 0.50 4.37; H29 1.89 -0.22 5.16; Si(s) -0.26 -0.62 -0.54; Hf(s) -1.63 1.62 -0.24; Hf(s) 2.10 -2.05 -0.15"}}, "notes": ["Hf(CH3)2Cp2* is taken as it lands from the gas, with no full bond from its Hf to the slab. A form with one may be much lower, and may be the one in which it lands on another face.", "Whatever has over nine atoms other than H is in a wider cell than the rest. Each energy is taken against its own cell's clean slab."], "run_times": ["a search for a fragment's poses with the learned potential PET-MAD (125 atoms): 888 s on 16 vCPUs (AMD EPYC).", "a search for a step's saddles with the learned potential PET-MAD (125 atoms): 1,422 s on 16 vCPUs (Intel Xeon).", "rev-vdW-DF2 search for a saddle and its ends in our DFT code, with the learned potential PET-MAD choosing the steps, 2 runs (125 atoms): 2,715 to 24,856 s each on 16 vCPUs (Intel Xeon).", "rev-vdW-DF2 relaxation of a slab in our DFT code (96 atoms): 89 s on 16 vCPUs (AMD EPYC).", "rev-vdW-DF2 single point on a slab in our DFT code, with a search for lower electronic states, 3 runs (96 to 125 atoms): 130 to 453 s each on 16 vCPUs (AMD EPYC, Intel Xeon).", "r²SCAN+rVV10 single point on a slab in our DFT code, with a search for lower electronic states, 2 runs (96 to 125 atoms): 316 to 327 s each on 16 vCPUs (AMD EPYC, Intel Xeon).", "optB88-vdW single point on a slab in our DFT code, with a search for lower electronic states, 2 runs (96 to 125 atoms): 111 to 138 s each on 16 vCPUs (AMD EPYC, Intel Xeon).", "RPBE single point on a slab in our DFT code, with a search for lower electronic states, 2 runs (96 to 125 atoms): 66 to 141 s each on 16 vCPUs (AMD EPYC).", "searches for saddles and their ends with a learned potential, and not DFT (125 atoms): 35 s on one shared H100.", "a run of our DFT code that needed more memory, 5 runs (125 atoms): 313 to 1,378 s each on 16 vCPUs (AMD EPYC, Intel Xeon).", "rev-vdW-DF2 force constants of an adsorbate by finite differences in our DFT code, 5 runs (125 atoms): 1,463 to 2,713 s each on 32 vCPUs (AMD EPYC, Intel Xeon)."]}